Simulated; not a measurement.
{"formula": "Na2PtSe2", "space_group": "Cmc2_1", "property": "Raman spectrum", "method": {"name": "harmonic modes at Γ, from force constants, Born charges and Raman tensors by perturbation theory in r²SCAN, with Placzek's formula for a powder's areas at 532 nm and 300 K, off resonance", "program": "The DFT code, with our own scripts for the modes, their symmetries and their areas", "known_error": "In our tests on 40 insulators, half of 110 measured Raman lines were met within 1.4%, and nine in ten within 7%; the line of largest area was the one that is measured strongest in 8 of 10 crystals (whose spectra we took from memory), and no efficiency was set against a measured one."}, "notes": ["Strongest means of largest area. Widths aren't calculated, and a narrow line may stand taller.", "Only a few kinds of bond are examined in naming a mode's motion, so it may also stretch others.", "Stability away from Γ wasn't calculated.", "The values leave out spin–orbit coupling.", "The remaining notes are on the crystal's structure and ground state.", "The gap in r²SCAN is typically 20 to 30% too narrow, by our tests."], "caution": "Some of these results are doubtful; see the notes after them.", "structure": {"cell": {"a": 3.709, "b": 10.748, "c": 11.309}, "sites": [["Na", "4a", 0, 0.0618, 0], ["Na", "4a", 0, 0.3253, 0.2287], ["Pt", "4a", 0, 0.3632, 0.882], ["Se", "4a", 0, 0.0511, 0.2611], ["Se", "4a", 0, 0.2225, 0.503]], "relaxed_in": "r²SCAN", "starting_structure": "a calculated one from the Materials Project"}, "values": {"lines_allowed_by_symmetry": 27, "strongest_line_cm-1": 182, "strongest_line_percent_of_area": 19, "strongest_line_efficiency_1e-9_per_cm_per_sr": 870, "total_efficiency_1e-9_per_cm_per_sr": 4500, "lines": [{"frequency_cm-1": 21, "symmetry": "A2", "area_percent_of_strongest": null, "kinetic_energy_and_motion": "Pt 52%, Se 40%"}, {"frequency_cm-1": 36, "symmetry": "A1", "area_percent_of_strongest": null, "kinetic_energy_and_motion": "Pt 55%, Se 37%"}, {"frequency_cm-1": 54, "symmetry": "B2", "area_percent_of_strongest": 2, "kinetic_energy_and_motion": "Pt 64%, Se 35%"}, {"frequency_cm-1": 63, "symmetry": "A1", "area_percent_of_strongest": 52, "kinetic_energy_and_motion": "Se 77%, Na 20%"}, {"frequency_cm-1": 78, "symmetry": "B2", "area_percent_of_strongest": 58, "kinetic_energy_and_motion": "Se 77%, Na 20%"}, {"frequency_cm-1": 88, "symmetry": "A2", "area_percent_of_strongest": 7, "kinetic_energy_and_motion": "Na 97%"}, {"frequency_cm-1": 90, "symmetry": "B1", "area_percent_of_strongest": 1, "kinetic_energy_and_motion": "Na 93%"}, {"frequency_cm-1": 97, "symmetry": "A1", "area_percent_of_strongest": 3, "kinetic_energy_and_motion": "Na 85%"}, {"frequency_cm-1": 102, "symmetry": "B2", "area_percent_of_strongest": 2, "kinetic_energy_and_motion": "Na 45%, Pt 30%, Se 25%"}, {"frequency_cm-1": 111, "symmetry": "A2", "area_percent_of_strongest": 5, "kinetic_energy_and_motion": "Na 92%"}, {"frequency_cm-1": 111, "symmetry": "B1", "area_percent_of_strongest": 8, "kinetic_energy_and_motion": "Na 93%"}, {"frequency_cm-1": 120, "symmetry": "A1", "area_percent_of_strongest": 5, "kinetic_energy_and_motion": "Se 44%, Pt 36%, Na 20%"}, {"frequency_cm-1": 134, "symmetry": "B2", "area_percent_of_strongest": 19, "kinetic_energy_and_motion": "Na 64%, Se 21%, Pt 15%"}, {"frequency_cm-1": 151, "symmetry": "A1", "area_percent_of_strongest": 1, "kinetic_energy_and_motion": "Na 83%"}, {"frequency_cm-1": 156, "symmetry": "B2", "area_percent_of_strongest": 4, "kinetic_energy_and_motion": "Na 83%, Se 17%"}, {"frequency_cm-1": 163, "symmetry": "A1", "area_percent_of_strongest": 26, "kinetic_energy_and_motion": "Na 77%, Se 21%"}, {"frequency_cm-1": 169, "symmetry": "B2", "area_percent_of_strongest": 11, "kinetic_energy_and_motion": "Na 70%, Se 29%"}, {"frequency_cm-1": 182, "symmetry": "A2", "area_percent_of_strongest": 15, "kinetic_energy_and_motion": "Se 97%; stretches Pt–Se"}, {"frequency_cm-1": 182, "symmetry": "B1", "area_percent_of_strongest": 100, "kinetic_energy_and_motion": "Se 97%; stretches Pt–Se"}, {"frequency_cm-1": 190, "symmetry": "A1", "area_percent_of_strongest": 16, "kinetic_energy_and_motion": "Na 61%, Se 38%"}, {"frequency_cm-1": 195, "symmetry": "B2", "area_percent_of_strongest": 46, "kinetic_energy_and_motion": "Na 85%"}, {"frequency_cm-1": 213, "symmetry": "A1", "area_percent_of_strongest": 11, "kinetic_energy_and_motion": "Se 60%, Pt 33%; stretches Pt–Se"}, {"frequency_cm-1": 216, "symmetry": "B2", "area_percent_of_strongest": 30, "kinetic_energy_and_motion": "Se 69%, Pt 18%; stretches Pt–Se"}, {"frequency_cm-1": 217, "symmetry": "B1", "area_percent_of_strongest": 10, "kinetic_energy_and_motion": "Se 56%, Pt 44%; stretches Pt–Se"}, {"frequency_cm-1": 218, "symmetry": "A2", "area_percent_of_strongest": 1, "kinetic_energy_and_motion": "Se 57%, Pt 43%; stretches Pt–Se"}, {"frequency_cm-1": 221, "symmetry": "B2", "area_percent_of_strongest": 34, "kinetic_energy_and_motion": "Se 72%, Pt 19%; stretches Pt–Se"}, {"frequency_cm-1": 227, "symmetry": "A1", "area_percent_of_strongest": 51, "kinetic_energy_and_motion": "Se 69%, Na 27%"}], "optical_modes_by_where_symmetry_allows_them": {"Raman": "5A2", "Raman and infrared": "9A1 + 4B1 + 9B2"}, "mean_electronic_permittivity": 6.58}, "ground_state": {"method": "r²SCAN", "program": "dft", "energy_above_hull_meV_per_atom": 0, "magnetic_order": "none"}, "notes_on_the_results": {"notes": ["Its lines under 50 cm⁻¹ aren't counted among the strongest, in the shares or in the efficiencies. They lie close to the laser's own line, and their areas go nearly as the inverse square of an unsure frequency. As calculated, and in percent of the strongest line above 50 cm⁻¹, those areas are 41 at 21 and 45 at 36 cm⁻¹.", "In the vibration at 182 cm⁻¹, with the largest move of an atom taken as 0.1 Å, the first-order changes of length include −0.08 to +0.08 Å for Pt–Se (2.48 Å long) and −0.08 to +0.08 Å for Na–Se (2.95 to 3.29 Å long, and changing most at 2.97).", "For the three strongest lines above 50 cm⁻¹, the sites with at least 15% of the kinetic energy are: Se1 (51%) and Se2 (46%) in the B1 line at 182 cm⁻¹; Se2 (42%), Se1 (35%) and Na2 (16%) in the B2 line at 78 cm⁻¹; Se2 (42%) and Se1 (35%) in the A1 line at 63 cm⁻¹. An element's sites are numbered in the structure's order.", "With a least direct gap of only 1.66 eV in r²SCAN, the Raman strengths are rough, and in our test a gap of 1.2 eV gave ZnO the wrong strongest line. They grow fast as a gap narrows, so any error in the gap shows in them, and a laser of 2.33 eV that is near the real gap, or above it, gives other strengths, by resonance.", "Polar modes are given at their transverse frequencies, with only the Raman area that is scattered within about 15 cm⁻¹ of those. Their longitudinal and oblique waves scatter at other frequencies, up to 234 cm⁻¹, and are left out of the lines, the total and the shares.", "The remaining notes are on the crystal's structure and ground state.", "An estimate puts this formula's other structure higher. It rests on a stored DFT result in the DFT code's r²SCAN+rVV10, shifted by a fit to the scale of the DFT code's r²SCAN. Only the shift depends on a structure that a learned potential relaxed."]}, "run_times": {"this_property": ["r²SCAN DFPT Γ-point phonons, permittivity and Born charges with their ground state (10 atoms, 80 k-points, further k-points of its own for the field's response): 51 s on 16 vCPUs (AMD EPYC).", "r²SCAN DFPT Raman tensors and χ⁽²⁾ with their ground state (10 atoms, 72 k-points, 484-point k-mesh for the density and further k-points of its own for the field's response): 5.8 min on 16 vCPUs (Intel Xeon).", "Together these used 1.8 vCPU-hours."]}}